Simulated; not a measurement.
{"formula": "La3Ga5SiO14", "space_group": "P3", "property": "phonon spectrum", "method": {"name": "harmonic phonons by finite displacements in r²SCAN", "program": "The DFT code for the forces and phonopy 4.13 for the interpolation, with our own scripts for the force constants and sums", "known_error": "In our tests of r²SCAN on insulators without moments, the highest optical frequency at Γ, without any longitudinal shift, was typically 1.3% from the measured one (91 crystals) and the entropy at 298 K 1.2% (62), with nine in ten within about 6 and 4%, but one soft polar mode was 30% too low."}, "notes": ["The force constants are from frozen waves at 4 distinct wavevectors, on a superlattice that is at least 10 Å across.", "The LO–TO splitting is from Born charges and ε∞ found by perturbation theory with r²SCAN.", "The optical frequencies at Γ are without the shift of the longitudinal modes.", "The sums over the modes are given whether or not the crystal survives to each temperature, and leave out anharmonicity and thermal expansion.", "An instability between the calculated wavevectors could be missed, as could a weak one to a uniform strain.", "The Debye temperature is that of a Debye spectrum with the same mean frequency, and can lie far from the usual one, which rests on the sound waves.", "The dispersion's lines are in the reciprocal axes of the conventional cell, and run from Γ up to the wave that doubles the primitive cell. A point with * is interpolated, which is least sure for the lowest branches, and can make a real mode imaginary. At ζ = 0 the longitudinal modes have their shift for that direction.", "The remaining notes are on the crystal's structure and ground state.", "The gap in r²SCAN is typically 20 to 30% too narrow, by our tests."], "values": {"has_imaginary_modes": false, "highest_frequency_cm-1": 989, "optical_frequencies_at_gamma_cm-1": [60, 78, 78, 89, 102, 102, 107, 107, 117, 127, 127, 141, 152, 154, 154, 190, 190, 190, 209, 209, 211, 218, 229, 229, 243, 256, 256, 272, 276, 276, 299, 299, 306, 319, 319, 324, 324, 344, 357, 357, 423, 423, 447, 447, 477, 499, 499, 507, 551, 551, 567, 572, 631, 631, 641, 650, 692, 692, 709, 726, 726, 750, 855, 897, 897, 958], "highest_longitudinal_frequency_at_gamma_cm-1": 983, "frequencies_at_zone_boundary_cm-1": {"M": [19, 44, 52, 60, 74, 82, 94, 95, 103, 106, 112, 122, 136, 142, 145, 149, 160, 168, 176, 180, 192, 201, 207, 211, 228, 235, 239, 250, 254, 266, 271, 279, 285, 291, 295, 302, 307, 320, 330, 348, 353, 364, 384, 426, 429, 447, 462, 479, 501, 507, 533, 547, 551, 569, 574, 630, 641, 645, 660, 691, 708, 715, 729, 735, 752, 855, 899, 920, 958], "L": [58, 71, 79, 87, 91, 93, 96, 99, 108, 113, 117, 124, 131, 138, 145, 157, 167, 173, 180, 185, 189, 200, 202, 206, 214, 221, 223, 233, 242, 256, 268, 270, 279, 287, 292, 302, 306, 320, 332, 349, 358, 370, 384, 421, 430, 442, 455, 491, 505, 508, 518, 525, 547, 564, 580, 639, 642, 644, 658, 683, 699, 728, 730, 744, 746, 863, 894, 899, 983], "A": [61, 61, 78, 78, 84, 96, 96, 105, 105, 111, 124, 124, 129, 132, 146, 146, 173, 173, 176, 190, 192, 192, 204, 206, 225, 225, 238, 240, 240, 246, 257, 272, 272, 273, 300, 300, 310, 310, 344, 344, 354, 368, 368, 434, 434, 457, 457, 488, 505, 505, 526, 529, 529, 550, 585, 642, 642, 651, 680, 680, 685, 722, 722, 747, 756, 863, 893, 893, 989]}, "dispersion_cm-1": {"(ζ, 0, 0)": {"ζ = 0": [0, 0, 0, 60, 78, 83, 89, 102, 104, 107, 114, 117, 127, 135, 141, 152, 154, 165, 189, 190, 200, 209, 211, 213, 218, 229, 242, 243, 256, 263, 272, 276, 280, 299, 306, 307, 319, 322, 324, 344, 344, 357, 383, 423, 436, 447, 470, 477, 499, 507, 526, 551, 556, 567, 572, 631, 641, 650, 654, 692, 709, 712, 726, 741, 750, 855, 897, 921, 958], "ζ = 1/4*": [24, 29, 40, 68, 73, 79, 87, 97, 99, 110, 115, 120, 130, 137, 142, 152, 158, 167, 179, 190, 197, 202, 210, 213, 222, 230, 244, 249, 255, 262, 272, 278, 283, 292, 300, 304, 314, 321, 328, 346, 349, 360, 384, 424, 433, 447, 466, 478, 500, 507, 529, 550, 554, 568, 573, 631, 641, 647, 658, 692, 708, 714, 728, 738, 751, 855, 898, 921, 958], "ζ = 1/2": [19, 44, 52, 60, 74, 82, 94, 95, 103, 106, 112, 122, 136, 142, 145, 149, 160, 168, 176, 180, 192, 201, 207, 211, 228, 235, 239, 250, 254, 266, 271, 279, 285, 291, 295, 302, 307, 320, 330, 348, 353, 364, 384, 426, 429, 447, 462, 479, 501, 507, 533, 547, 551, 569, 574, 630, 641, 645, 660, 691, 708, 715, 729, 735, 752, 855, 899, 920, 958]}, "(ζ, ζ, 0)": {"ζ = 0": [0, 0, 0, 60, 78, 83, 89, 102, 104, 107, 114, 117, 127, 135, 141, 152, 154, 165, 189, 190, 200, 209, 211, 213, 218, 229, 242, 243, 256, 263, 272, 276, 280, 299, 306, 307, 319, 322, 324, 344, 344, 357, 383, 423, 436, 447, 470, 477, 499, 507, 526, 551, 556, 567, 572, 631, 641, 650, 654, 692, 709, 712, 726, 741, 750, 855, 897, 921, 958], "ζ = 1/3*": [18, 30, 35, 74, 78, 81, 92, 98, 103, 108, 121, 123, 128, 141, 151, 153, 165, 169, 171, 178, 183, 203, 208, 212, 227, 230, 242, 256, 258, 262, 269, 277, 285, 289, 299, 301, 302, 322, 336, 339, 360, 363, 381, 427, 428, 454, 454, 479, 502, 505, 541, 543, 549, 570, 574, 631, 641, 644, 661, 691, 710, 714, 731, 733, 751, 855, 905, 915, 958], "ζ = 1/2": [19, 44, 52, 60, 74, 82, 94, 95, 103, 106, 112, 122, 136, 142, 145, 149, 160, 168, 176, 180, 192, 201, 207, 211, 228, 235, 239, 250, 254, 266, 271, 279, 285, 291, 295, 302, 307, 320, 330, 348, 353, 364, 384, 426, 429, 447, 462, 479, 501, 507, 533, 547, 551, 569, 574, 630, 641, 645, 660, 691, 708, 715, 729, 735, 752, 855, 899, 920, 958]}, "(0, 0, ζ)": {"ζ = 0": [0, 0, 0, 78, 78, 89, 102, 102, 107, 107, 114, 122, 127, 127, 141, 154, 154, 155, 189, 189, 191, 209, 209, 217, 229, 229, 237, 247, 256, 256, 276, 276, 277, 299, 299, 319, 319, 321, 324, 324, 347, 357, 357, 423, 423, 447, 447, 479, 499, 499, 542, 551, 551, 567, 583, 631, 631, 648, 692, 692, 696, 726, 726, 738, 750, 859, 897, 897, 983], "ζ = 1/4*": [43, 46, 78, 83, 87, 94, 94, 101, 106, 114, 118, 124, 125, 132, 140, 152, 161, 162, 173, 175, 188, 194, 214, 214, 230, 232, 239, 240, 243, 251, 273, 273, 285, 291, 294, 303, 308, 319, 330, 335, 353, 357, 377, 417, 439, 449, 452, 483, 499, 508, 529, 537, 550, 552, 587, 628, 647, 650, 679, 689, 689, 719, 730, 748, 749, 861, 895, 895, 986], "ζ = 1/2": [61, 61, 78, 78, 84, 96, 96, 105, 105, 111, 124, 124, 129, 132, 146, 146, 173, 173, 176, 190, 192, 192, 204, 206, 225, 225, 238, 240, 240, 246, 257, 272, 272, 273, 300, 300, 310, 310, 344, 344, 354, 368, 368, 434, 434, 457, 457, 488, 505, 505, 526, 529, 529, 550, 585, 642, 642, 651, 680, 680, 685, 722, 722, 747, 756, 863, 893, 893, 989]}}, "density_of_states": {"bin_width_cm-1": 50, "percent_of_modes": [2, 9, 11, 10, 10, 10, 7, 4, 4, 3, 6, 4, 4, 4, 6, 1, 0, 3, 1, 1]}, "mean_frequency_cm-1": 366, "mean_frequency_by_element_cm-1": {"La": 130, "Ga": 241, "Si": 587, "O": 445}, "debye_temperature_of_the_mean_frequency_K": 701, "widest_gap_cm-1": 99, "branch_groups": [{"branches": 43, "range_cm-1": [0, 403], "kinetic_energy_percent": {"O": 46, "Ga": 31, "La": 21}}, {"branches": 4, "range_cm-1": [411, 470], "kinetic_energy_percent": {"O": 89}}, {"branches": 1, "range_cm-1": [477, 492], "kinetic_energy_percent": {"O": 93}}, {"branches": 7, "range_cm-1": [499, 587], "kinetic_energy_percent": {"O": 84}}, {"branches": 10, "range_cm-1": [627, 756], "kinetic_energy_percent": {"O": 90}}, {"branches": 1, "range_cm-1": [855, 863], "kinetic_energy_percent": {"O": 99}}, {"branches": 2, "range_cm-1": [893, 921], "kinetic_energy_percent": {"O": 62, "Si": 37}}, {"branches": 1, "range_cm-1": [958, 989], "kinetic_energy_percent": {"O": 54, "Si": 46}}], "zero_point_energy_meV_per_atom": 68.0, "vibrational_free_energy_meV_per_atom": {"50 K": 68, "100 K": 66, "200 K": 55, "298 K": 37, "600 K": -53, "1000 K": -228}, "vibrational_entropy_J_per_K_mol_atoms": {"50 K": 1.8, "100 K": 5.9, "200 K": 14.1, "298 K": 20.9, "600 K": 35.7, "1000 K": 47.8}, "isochoric_heat_capacity_J_per_K_mol_atoms": {"50 K": 3.6, "100 K": 8.6, "200 K": 15.2, "298 K": 18.8, "600 K": 22.9, "1000 K": 24.2}, "isochoric_specific_heat_at_298_K_J_per_g_K": 0.425, "mean_on_site_force_constant_N_per_m": {"La": 183, "Ga": 339, "Si": 731, "O": 236}, "rms_displacement_along_one_axis_at_298_K_Å": {"La": 0.083, "Ga": 0.085, "Si": 0.079, "O": 0.108}, "rms_displacement_along_one_axis_at_0_K_Å": {"La": 0.035, "Ga": 0.039, "Si": 0.042, "O": 0.06}, "rms_displacement_by_axis_at_298_K_Å": {"La": {"c": 0.081, "perpendicular to c": 0.084}, "Ga": {"c": 0.076, "perpendicular to c": 0.089}, "Si": {"c": 0.068, "perpendicular to c": 0.084}, "O": {"c": 0.102, "perpendicular to c": 0.11}}}, "measured": ["Measured on La3Ga5SiO14 (P321): heat capacity 457.9 J/(mol K) (single crystal, 300 K).", "Measured on La3Ga5SiO14 (P321): heat capacity 457.9 J/(mol K), or 19.91 J/(K·mol of atoms) (single crystal, 300 K)."], "structure": {"cell": {"a": 8.182, "c": 5.086}, "sites": [["La", "3d", 0.329, 0.0819, 0], ["Ga", "1a", 0, 0, 0.4862], ["Ga", "1b", "1/3", "2/3", 1.0194], ["Ga", "3d", 0.098, 0.6648, 0.5038], ["Si", "1c", "2/3", "1/3", 0.5542], ["O", "1a", 0, 0, 0.8424], ["O", "1c", "2/3", "1/3", 0.2372], ["O", "3d", -0.0067, 0.7928, 0.3346], ["O", "3d", 0.121, 0.5078, 0.2707], ["O", "3d", 0.2122, 0.4378, 0.7992], ["O", "3d", 0.5137, 0.3811, 0.6917]], "relaxed_in": "r²SCAN", "starting_structure": "a calculated one from the Materials Project"}, "ground_state": {"method": "r²SCAN", "program": "dft", "energy_above_hull_meV_per_atom": 1, "magnetic_order": "none"}, "notes_on_the_results": {"notes": ["The zone's boundary is listed only where a wave doubles the cell. The softest mode there has 39% of its kinetic energy on O, 31% on Ga and 28% on La. O moves furthest."]}, "run_times": {"this_property": ["r²SCAN single point (23 atoms, 48 k-points): 24 s on 4 vCPUs (AMD EPYC).", "r²SCAN single point, 207 runs: from 9 s (23 atoms, 48 k-points) to 32 s (46 atoms, 24 k-points) on 16 vCPUs (AMD EPYC), summing to 65 min.", "r²SCAN DFPT permittivity and Born charges with their ground state (23 atoms, 36 k-points, further k-points of its own for the field's response): 42 s on 4 vCPUs (AMD EPYC).", "phonopy, phonon spectrum and thermal properties from given force constants (23 atoms): 11 s on 4 vCPUs (AMD EPYC).", "phonopy, phonon density of states from given force constants (23 atoms): 6 s on 4 vCPUs (AMD EPYC).", "phonopy, phonon dispersion from given force constants (23 atoms): 2 s on 4 vCPUs (AMD EPYC).", "Together these used 17 vCPU-hours."]}}